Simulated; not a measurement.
{"formula": "ZrCuSiAs", "space_group": "P4/nmm", "property": "Seebeck coefficient against doping and temperature", "of": {"carriers": "electrons"}, "method": {"name": "Boltzmann equation at a constant relaxation time, on r²SCAN's bands with spin–orbit coupling", "program": "The DFT code and BoltzTraP2 26.3.1", "known_error": "In our tests on six undoped semimetals at 300 K, it had the wrong sign in four, and missed the measured coefficients by 9 to 177 μV/K. In later tests with the DFT code on ScAs and WSi₂, whose bands overlap by over 1 eV, it had the right signs, and missed their small coefficients by up to 7 μV/K. Our only test on a doped crystal whose bands overlap by over 0.1 eV in r²SCAN was Cu₃SbSe₄, which is really a semiconductor, and there it missed measured coefficients by up to 340 μV/K. Our checks add no k-points between the lines that a note describes, so a value can occasionally be off by several times what they show, above all where many bands cross near an edge, as in a supercell."}, "notes": ["Each mass is that of one parabolic band with as many electrons and the same conductivity or Seebeck coefficient. Those are of the electrons alone, and count the undoped crystal's own among them.", "The values without an axis are for grains of all orientations side by side.", "While one sign of carrier conducts, the coefficient depends on how the relaxation time changes with energy, and not on its length. The second set of values has scattering in proportion to the density of states, which in doped crystals missed measurements by more, nearly always falling short, and sometimes had the wrong sign. Among undoped semimetals it had the measured sign in CoSi, NbP, NbAs, TaAs and ScAs, but on r²SCAN's bands not in Fe₂VAl.", "Doping only moves the Fermi level in the static crystal's bands, which is crude at 10²¹ per cm³. Phonon drag and polarons are left out, and whether the crystal can be so doped or so heated isn't calculated."], "caution": "Some of these results are doubtful; see the notes after them.", "structure": {"origin_choice": 2, "cell": {"a": 3.65, "c": 9.707}, "sites": [["Zr", "2c", 0.25, 0.25, 0.2785], ["Cu", "2a", 0.75, 0.25, 0], ["Si", "2b", 0.75, 0.25, 0.5], ["As", "2c", 0.25, 0.25, 0.8245]], "relaxed_in": "r²SCAN", "starting_structure": "a calculated one from the Materials Project"}, "values": {"net_doping_per_cm3": [1e+18, 1e+19, 1e+20, 1e+21], "seebeck_coefficient_microvolt_per_K": {"300 K": [-6, -6, -6, -2], "600 K": [-13, -13, -13, -8], "900 K": [-17, -17, -16, -13]}, "seebeck_coefficient_with_scattering_by_density_of_states_microvolt_per_K": {"300 K": [1, 1, 2, 9], "600 K": [1, 1, 2, 11], "900 K": [0, 0, 1, 10]}, "seebeck_coefficient_by_axis_microvolt_per_K": {"a": {"300 K": [-7, -7, -7, -2], "600 K": [-15, -15, -14, -8], "900 K": [-19, -19, -19, -14]}, "c": {"300 K": [-1, -1, -1, -2], "600 K": [-1, -1, -2, -7], "900 K": [-1, -2, -2, -12]}}, "conductivity_over_relaxation_time_1e18_per_ohm_m_s": {"300 K": [220, 220, 230, 240], "600 K": [220, 220, 220, 240], "900 K": [220, 220, 220, 230]}, "conductivity_over_relaxation_time_by_axis_1e18_per_ohm_m_s": {"a": {"300 K": [290, 290, 300, 310], "600 K": [290, 290, 290, 310], "900 K": [280, 280, 280, 300]}, "c": {"300 K": [88, 88, 88, 89], "600 K": [88, 88, 89, 91], "900 K": [90, 90, 91, 93]}}, "undoped_seebeck_coefficient_microvolt_per_K": {"300 K": -6, "600 K": -13, "900 K": -17}, "undoped_seebeck_coefficient_with_scattering_by_density_of_states_microvolt_per_K": {"300 K": 1, "600 K": 1, "900 K": 0}, "undoped_seebeck_coefficient_by_axis_microvolt_per_K": {"a": {"300 K": -7, "600 K": -15, "900 K": -19}, "c": {"300 K": -1, "600 K": -1, "900 K": -1}}, "undoped_conductivity_over_relaxation_time_1e18_per_ohm_m_s": {"300 K": 220, "600 K": 220, "900 K": 220}, "undoped_conductivity_over_relaxation_time_by_axis_1e18_per_ohm_m_s": {"a": {"300 K": 290, "600 K": 290, "900 K": 280}, "c": {"300 K": 88, "600 K": 88, "900 K": 90}}, "undoped_carriers_of_each_sign_per_cm3": {"300 K": 7.3e+20, "600 K": 7.8e+20, "900 K": 8.7e+20}, "fermi_level_above_the_conduction_band_bottom_eV": {"300 K": [0.27, 0.27, 0.28, 0.37], "600 K": [0.26, 0.26, 0.27, 0.36], "900 K": [0.26, 0.26, 0.27, 0.36]}, "conductivity_mass_in_electron_masses": {"300 K": [0.17, 0.17, 0.17, 0.24], "600 K": [0.19, 0.19, 0.19, 0.25], "900 K": [0.21, 0.21, 0.22, 0.28]}, "seebeck_mass_in_electron_masses": {"300 K": [0.7, 0.7, 0.7, 0.68], "600 K": [0.78, 0.78, 0.78, 0.76], "900 K": [0.83, 0.83, 0.83, 0.83]}, "highest_power_factor_over_relaxation_time_1e10_W_per_m_K2_s": {"300 K": null, "600 K": 3.9, "900 K": 6.1}, "doping_at_that_power_factor_per_cm3": {"300 K": null, "600 K": 1e+17, "900 K": 1e+17}, "seebeck_coefficient_at_that_power_factor_microvolt_per_K": {"300 K": null, "600 K": -13, "900 K": -17}, "overlap_of_these_bands_eV": 0.7}, "ground_state": {"method": "r²SCAN", "program": "dft", "energy_above_hull_meV_per_atom": 14, "magnetic_order": "none"}, "notes_on_the_results": {"notes": ["The undoped crystal's own electrons and holes change the coefficient by 10 μV/K or more up to 10²¹ per cm³ at 300 K, up to 10²¹ at 600 K and up to 10²¹ at 900 K, and the second set's often at heavier doping and lower temperature too. Those values hang on the overlap, and on giving electrons and holes the same relaxation time. r²SCAN can close a real gap. HSE06 gives these bands no gap.", "The bands have an overlap of 0.70 eV, against an overlap of 0.73 eV without spin–orbit coupling. A narrow gap or an overlap can change much with the method, and these results with it.", "Within 0.3 eV of their bottom, the conduction bands have minima at a point near k = (0.33, 0.14, 0) (8 valleys), at a point near k = (0.47, 0, 0) (4 valleys, 0.05 eV higher) and at a point near k = (0.48, 0, 0.5) (4 valleys, 0.08 eV higher). Here k is in the reciprocal axes of the conventional cell. Valleys with a barrier of under 15 meV between them count as one. Where two bands cross, the interpolation can make the crossing look like a valley.", "The sums count the calculated bands' states within 1.2 eV of the band edges, with BoltzTraP2's limit on the Fermi function's argument (fd._FD_XMAX) set to 60. For the second set, our script finds the mean squared velocity at each energy in bins of 0.005 meV, on up to eight randomly shifted k-meshes.", "BoltzTraP2 interpolated the bands from 1,653 k-points that symmetry leaves distinct, and misses further points in and around the overlap by about 8 meV. The crystal's lattice planes lie up to 9.7 Å apart, so each k-point near a band edge was put on a line of 12 across the zone, at right angles to those planes. As a check, the sums were repeated with lines of half as many, and with a Fourier series that is smoother from one line to the next, and on a coarser mesh of the interpolated bands, each time with other random shifts. That changes the given tables of Seebeck coefficients and conductivities by 2% or less, with a coefficient's size taken as at least 86 μV/K and at most 500. Any that it changes by over 5%, or doesn't give, is null, as is an axis's coefficient wherever its conductivity is. So is any mass or power factor that rests on one, or itself changes by over 10%, or whose best doping isn't settled.", "If the real crystal has a gap, even HSE06 may leave it too narrow or closed, since the structure was relaxed without one, which can move the bonds that set it.", "The undoped values hang on the overlap, and the coefficient above all on the assumption that electrons and holes have the same relaxation time. At 300 and 600 K the two sets disagree even in its sign, so the bands alone don't settle it.", "The highest power factor is sought among the dopings of 10¹⁷ to 10²¹ per cm³ that give the coefficient the carriers' own sign, and leave the Fermi level within 0.5 eV of the overlap. At 600 and 900 K it is still rising at one of those limits. At 600 and 900 K its coefficient is under 100 μV/K in size, so the carriers' own conduction of heat would leave a poor thermoelectric."]}, "run_times": {"this_property": ["r²SCAN+SOC single point with band energies, 4 runs (8 atoms, 384 k-points): from 17 s (bands at 40 k-points) to 44 s (bands at 255 k-points) on 16 vCPUs (AMD EPYC), summing to 2.4 min.", "r²SCAN+SOC single point with band energies, 4 runs (8 atoms, 384 k-points): from 2.0 min to 4.8 min (both of those: bands at 242 k-points) on 4 vCPUs (Intel Xeon), summing to 14 min.", "BoltzTraP2, band interpolation and Boltzmann transport, 4 runs (8 atoms, 8 bands): from 66 s to 2.5 min (both of those: 1,653 irreducible k-points) on 4 vCPUs (Intel Xeon), summing to 7.4 min.", "BoltzTraP2, band interpolation and search for valleys (8 atoms, 8 bands, 692 irreducible k-points): 18 s on 4 vCPUs (Intel Xeon).", "Together these used 2.1 vCPU-hours."]}}